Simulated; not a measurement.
{"formula": "RbTaV2O8", "space_group": "Pnma", "property": "Bader charges", "method": {"name": "r²SCAN, with Bader's analysis of the density", "program": "our DFT code", "known_error": "In our tests on over 100 crystals, our DFT code's and VASP's mean charges of an element differed by 0.01 e in the median, and by about 0.3 e at most, in perchlorates, where our DFT code's match a calculation with all the electrons."}, "notes": ["Sites are numbered by element in the order of the structure's list, and are given only where an element's atoms differ by 0.05 e or more.", "A Bader charge is not an oxidation state: in a salt it's usually smaller, and in an alloy it also counts how the atoms share the space.", "Our own script averages the atoms' charges, and gives any maximum of the density on a bond between two like atoms of a non-metal or metalloid to those atoms.", "The values leave out spin–orbit coupling.", "The remaining notes are on the crystal's structure and ground state.", "In a chromate or an alkali metal's vanadate, the gap in r²SCAN can be too wide, as four were by 15 to 23% in our tests."], "values": {"mean_charges_e": {"Rb": 0.91, "Ta": 3.1, "V": 2.28, "O": -1.07}, "charges_of_unlike_sites_e": {"O1": -1.11, "O2": -1.14, "O3": -0.87, "O4": -0.91, "O5": -1.13, "O6": -1.13}, "mean_basin_volumes_Å3": {"Rb": 27.2, "Ta": 9.0, "V": 7.7, "O": 17.0}}, "structure": {"cell": {"a": 14.904, "b": 5.595, "c": 9.088}, "sites": [["Rb", "4c", 0.1108, 0.25, 0.0562], ["Ta", "4c", 0.16, 0.25, 0.5033], ["V", "4c", 0.3362, 0.25, 0.2476], ["V", "4c", 0.4388, 0.25, 0.816], ["O", "4c", 0.0386, 0.25, 0.5866], ["O", "4c", 0.282, 0.25, 0.4193], ["O", "4c", 0.4427, 0.25, 0.2739], ["O", "4c", 0.4573, 0.25, 0.6405], ["O", "8d", 0.1241, 0.0035, 0.3601], ["O", "8d", 0.1957, 0.0014, 0.6469]], "relaxed_in": "r²SCAN", "starting_structure": "a calculated one from the Materials Project"}, "ground_state": {"method": "r²SCAN", "program": "our DFT code", "energy_above_hull_meV_per_atom": 0, "magnetic_order": "none"}, "run_times": {"this_property": ["Our DFT code, r²SCAN single point with Bader charges (48 atoms, 60 k-points): 35 s on 16 vCPUs (Intel Xeon)."]}}